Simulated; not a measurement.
{"formula": "Mn2TaTe6", "space_group": "C2/m", "property": "magnetic moments under pressure", "method": {"name": "r²SCAN+rVV10, from cells of slightly less and more volume with the shape and atoms relaxed, at 0 K", "program": "dft", "known_error": "In our tests of r²SCAN on three strongly magnetic metals, the net moment's fall with pressure was within 12% of the measured one in two of them, but three times too small in YFe₂, and in 29 crystals whose d ln m/d ln V was 1 or more, another meta-GGA found no magnetic order in half, and typically differed by a factor of two in the rest."}, "notes": ["Its molecules, chains or layers are only weakly bound to one another, so the modulus, and any slope per GPa, is rough.", "The values leave out spin–orbit coupling.", "The remaining notes are on the crystal's structure and ground state.", "r²SCAN+rVV10 can give a metal moments that are too large, or that the real one lacks, and can choose the wrong order."], "structure": {"cell": {"a": 14.414, "b": 3.827, "c": 9.206, "beta": 105.12}, "sites": [["Mn", "4i", 0.3338, 0, 0.6693], ["Ta", "2a", 0, 0, 0], ["Te", "4i", 0.0259, 0, 0.3076], ["Te", "4i", 0.305, 0, 0.3635], ["Te", "4i", 0.3558, 0, 0.9775]], "relaxed_in": "r²SCAN+rVV10", "starting_structure": "a calculated one from the Open Quantum Materials Database"}, "values": {"log_moment_slope_with_log_volume": 0.43, "hydrostatic_bulk_modulus_GPa": 30.6}, "ground_state": {"method": "r²SCAN+rVV10", "program": "dft", "energy_above_hull_meV_per_atom": 37, "magnetic_order": "ferromagnetic"}, "notes_on_the_results": {"notes": ["With 2% less and more volume (steps of 0.02 in ln V), and the shape and atoms relaxed, in the same magnetic order, the pressure changes by +0.68 and −0.54 GPa, which is a bulk modulus of 30.6 GPa. Each 1% of volume changes a by 0.54%, b by 0.18% and c by 0.42%, and the angles too.", "The integral of the spin density's size, which is 1.08 μB per atom, changes by −0.85% when squeezed and by +0.88% when stretched, so d ln m/d ln V is 0.43. The net moment changes by +0.032 and −0.042 μB per formula unit."]}, "run_times": {"this_property": ["r²SCAN+rVV10 relaxation in a fixed cell, 9 runs (9 atoms, 432 k-points, spin-polarised): from 23 s (1 step) to 2.1 min (5 steps) on 16 vCPUs, summing to 12 min."]}}